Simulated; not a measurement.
{"formula": "Rb2Mo3O10", "space_group": "C2/c", "property": "band gap under pressure", "method": {"name": "r²SCAN, from cells of slightly less and more volume with the shape and atoms relaxed, at 0 K", "program": "dft", "known_error": "In our tests of r²SCAN on nine mostly stiff crystals without moments, the gap's dE/d ln V was on average 1.0 eV from the measured one and its dE/dP 7 meV per GPa, though a soft crystal's error per GPa can be many times that."}, "notes": ["The remaining notes are on the crystal's structure and ground state.", "In a wide-gap oxide of Ti, V, Nb, Ta, Mo or W, the gap in r²SCAN is typically 0 to 15% below the measured edge of absorption, by our tests."], "caution": "Some of these results are doubtful; see the notes after them.", "values": {"gap_slope_with_pressure_meV_per_GPa": -16.5, "gap_slope_with_log_volume_eV": 0.37, "least_direct_gap_slope_with_log_volume_eV": 0.44, "hydrostatic_bulk_modulus_GPa": 22.2}, "structure": {"cell": {"a": 14.16, "b": 8.179, "c": 9.232, "beta": 97.91}, "sites": [["Rb", "8f", 0.1815, 0.0851, 0.1592], ["Mo", "4e", 0, 0.7874, 0.25], ["Mo", "8f", 0.1079, 0.4283, 0.5227], ["O", "8f", 0.0248, 0.4205, 0.9068], ["O", "8f", 0.0517, 0.0823, 0.883], ["O", "8f", 0.1193, 0.2754, 0.6814], ["O", "8f", 0.142, 0.3103, 0.3859], ["O", "8f", 0.2002, 0.4395, 0.0817]], "relaxed_in": "r²SCAN", "starting_structure": "a calculated one from the Materials Project"}, "ground_state": {"method": "r²SCAN", "program": "dft", "energy_above_hull_meV_per_atom": 0, "band_gap_eV": 3.8, "magnetic_order": "none"}, "notes_on_the_results": {"notes": ["With 2% less and more volume (steps of 0.02 in ln V), and the shape and atoms relaxed, the pressure changes by +0.48 and −0.41 GPa, which is a bulk modulus of 22.2 GPa. Each 1% of volume changes a by 0.36%, b by 0.49% and c by 0.13%, and the angles too.", "The r²SCAN gap changes by −7 meV when squeezed and by +8 meV when stretched, so dE/d ln V is 0.37 eV and dE/dP is −16.5 meV per GPa.", "The least direct gap changes by −9 meV when squeezed and by +9 meV when stretched, so its dE/d ln V is 0.44 eV and its dE/dP is −19.8 meV per GPa.", "A slope of under 1 eV in the volume is within the method's error, so even its sign is unsure."]}, "run_times": {"this_property": ["r²SCAN relaxation in a fixed cell, 9 runs (30 atoms, 72 k-points): from 19 s (2 steps) to 44 s (7 steps) on 16 vCPUs (AMD EPYC), summing to 4.6 min.", "r²SCAN single point with band energies, 3 runs (30 atoms, 18 k-points, bands at 28 k-points): 11 to 12 s each on 16 vCPUs (AMD EPYC), summing to 34 s.", "Together these used 82 vCPU-minutes."]}}